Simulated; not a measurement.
{"title": "HF splitting its H–F bond, from starts over In and O, on fluorinated bixbyite In₂O₃(111), with 10.1 F per nm²", "sort": "an etchant's dissociation", "process": "chemical etching, by neutral molecules or atoms in a vacuum, with no ions, light or solvent", "equation": "the surface + HF(g) → F (on 1 In) + H (on 1 O)", "notation": "A star marks an atom that is bound to the rest of the solid, a dot a dangling bond, and (g) one molecule or atom in the gas.", "surface": "fluorinated bixbyite In₂O₃(111), with 10.1 F per nm².", "molecules": ["HF, hydrogen fluoride"], "series": [{"series": "A molecule parts over two of the surface's atoms (the proton's relay: none; the surface: fluorinated bixbyite In₂O₃(111), with 10.1 F per nm²; the atoms to which its halves are drawn: In and O)", "what_changes": "the etchant", "here": "HF"}, {"series": "A molecule parts over two of the surface's atoms (the etchant: HF; the proton's relay: none; the atoms to which its halves are drawn: a cation and O)", "what_changes": "the surface and its site", "here": "fluorinated bixbyite In₂O₃(111), with 10.1 F per nm²; In and O"}], "method": {"slab": "The slab was cut from the bulk crystal, with 3 trilayers, of which the lowest is held. Some of the top layer's O were each exchanged for two F, at places that were sought with the learned potential PET-MAD and ranked in r²SCAN+rVV10. That layer is a disordered oxyfluoride, with one F in nine below the plane of its In. Its back is bare and relaxed. For this record DFT relaxed all but the 40 held atoms of the slab's 129 (In₄₈O₆₃F₁₈), in a periodic cell of 14.32 by 14.32 Å at 120° (1.78 nm²) that is 22.5 Å high.", "dft": "Plane-wave PAW DFT, with a cutoff of 570 eV (around which the plane waves fade out), the Γ point alone, Gaussian smearing of 0.01 eV and a dipole correction. Each gas is one molecule in a box, at the same cutoff. Structures were converged on r²SCAN+rVV10's own forces, to 0.03 eV/Å unless a doubt says otherwise, by our optimiser, in which a learned potential only chooses the next point. Each energy is then a single point with a search for lower electronic states, magnetic ones included. The values in HSE06-D3(BJ), rev-vdW-DF2, RPBE and ωB97M-V are such single points on r²SCAN+rVV10's structures, and not those methods' own minima or saddles. RPBE has no dispersion term, so can put a state that dispersion binds, as it does a large adsorbed molecule, far too high.", "search": "Paths were searched with the potential PET-MAD (PET-MAD-S 1.6, learned from r²SCAN without spin), with D3(BJ) added. From 6 choices of reacting atoms it relaxed 105 poses with the bonds half made, tried to climb from 11 of them to saddles, and drove the bonds from 10 other starts, and found 17 paths, repeats included. The choices were of these sorts: over two bonded atoms; over two atoms that aren't bonded. 7 of the lowest paths were then tried in DFT. The record gives one that runs downhill from the gas if there is one, and otherwise the lowest, preferring those without side reactions. Each saddle has a negative curvature in DFT, and was followed down on both sides. A lower path, or another reaction altogether, may exist. Any barrier between the gas and the path's start wasn't searched for in DFT. Beside those counts, a second search from 32 new starts, with another learned potential, offered DFT two further paths.", "zero_point_terms": "They are harmonic, from the vibrations of 11 atoms at and around the reacting bonds, with all the others held.", "warnings": "The optimiser's points go through the program's interface for dynamics, which can warn of a trajectory's energy whenever the search jumps to an unrelated structure. A real change of electronic state at a given structure shows against its single point, and is then listed as a doubt."}, "known_errors": ["This sort of step hasn't been checked against measurements. Where 17 saddles from the same search were set against experiments, mostly for small molecules on silicon and metals, r²SCAN+rVV10's energy from the gas was off by 0.38 eV on average (70% of their mean size), and too low in 16.", "In a random 44 steps with a whole barrier, a harder search from another seed moved that by a mean 0.04 eV (3%), and lowered no highest saddle by over 0.05 eV, but in two it found only a barrier 0.3 or 0.5 eV (5 or 48%) higher. Of eight with a partial or stray path, it lowered one by 1.05 eV (75% of those barriers' mean). Of 11 with no barrier, it gave a saddle in one. ", "Energies are electronic ones, extrapolated to no smearing, with no zero-point, thermal or entropy terms and no spin–orbit coupling. They hold for this slab and coverage, and the slab's size wasn't varied for this case."], "doubts": ["Some of these results are doubtful; see the notes after them."], "reacting_bonds": {"mechanism_searched": "The molecule's F is drawn towards In, but may end elsewhere. Its H is drawn towards O, but may end elsewhere.", "site_and_mechanism": "over two bonded atoms", "bonds_to_break": ["F130–H131"], "pairs_that_the_search_drew_together": ["In103–F130", "O115–H131"]}, "outcome": "One saddle was found on the path. The lowest product found is another form of F (on 1 In) + H (on 1 O).", "values": [{"quantity": "barrier", "definition": "The energy of the saddle less that of the adsorbed complex. The path itself starts 0.61 eV above the latter, and no barrier between those two was calculated.", "eV": {"r²SCAN+rVV10": 0.62, "HSE06-D3(BJ)": 0.65, "rev-vdW-DF2": 0.62, "RPBE": 0.67, "ωB97M-V": 0.65}, "agreement": "The slab's 4 methods with dispersion span 0.03 eV, or 5% of r²SCAN+rVV10's value.", "zero_point_term_to_add_eV": {"r²SCAN+rVV10": -0.03}}, {"quantity": "saddle's energy from the gas", "definition": "The energy of the saddle less that of the reactants apart. It's negative where the saddle lies below the gas's level.", "eV": {"r²SCAN+rVV10": -0.52, "HSE06-D3(BJ)": -0.34, "rev-vdW-DF2": -0.32, "RPBE": 0.09, "ωB97M-V": -0.36}, "agreement": "The slab's 4 methods with dispersion agree on the sign, and span 0.20 eV, or 38% of r²SCAN+rVV10's value. RPBE, without dispersion, has the opposite sign to r²SCAN+rVV10.", "zero_point_term_to_add_eV": {"r²SCAN+rVV10": 0.02}}, {"quantity": "reverse barrier", "definition": "The energy of the saddle less that of the path's end.", "eV": {"r²SCAN+rVV10": 0.13, "HSE06-D3(BJ)": 0.14, "rev-vdW-DF2": 0.07, "RPBE": 0.04, "ωB97M-V": 0.18}, "agreement": "The slab's 4 methods with dispersion span 0.11 eV, or 85% of r²SCAN+rVV10's value.", "zero_point_term_to_add_eV": {"r²SCAN+rVV10": -0.07}}, {"quantity": "adsorption energy", "definition": "The energy of the adsorbed complex less that of the reactants apart. It's negative where the gas binds, before it reacts. Only places near the reacting sites were searched.", "eV": {"r²SCAN+rVV10": -1.14, "HSE06-D3(BJ)": -1.0, "rev-vdW-DF2": -0.94, "RPBE": -0.59, "ωB97M-V": -1.01}, "agreement": "The slab's 4 methods with dispersion agree on the sign, and span 0.20 eV, or 18% of r²SCAN+rVV10's value. RPBE, without dispersion, has the same sign as r²SCAN+rVV10.", "zero_point_term_to_add_eV": {"r²SCAN+rVV10": 0.05}}, {"quantity": "reaction energy", "definition": "The energy of the path's end less that of the reactants apart. It's negative where the step releases energy. The product is the minimum in which this path ends, and may not be the lowest.", "eV": {"r²SCAN+rVV10": -0.65, "HSE06-D3(BJ)": -0.49, "rev-vdW-DF2": -0.39, "RPBE": 0.05, "ωB97M-V": -0.54}, "agreement": "The slab's 4 methods with dispersion agree on the sign, and span 0.26 eV, or 40% of r²SCAN+rVV10's value. RPBE, without dispersion, has the opposite sign to r²SCAN+rVV10.", "zero_point_term_to_add_eV": {"r²SCAN+rVV10": 0.09}}, {"quantity": "reaction energy to the lowest product found", "definition": "The energy of the same bond's splitting, to the lowest product found, which a separate search for this surface's adsorbed forms had reached, and DFT relaxed again here. No path to that product was calculated. This case's series take this value. In it In95 is bonded to F130, F117, O82, F126, O85, O72 and F129; O114 is bonded to H131, In97 and In102; F130 is bonded to In95; H131 is bonded to O114. The lowest product also has In95–O114 parted, which its energy includes.", "eV": {"r²SCAN+rVV10": -0.85, "HSE06-D3(BJ)": -0.68, "rev-vdW-DF2": -0.59, "RPBE": -0.12, "ωB97M-V": -0.73}, "agreement": "The slab's 4 methods with dispersion agree on the sign, and span 0.26 eV, or 31% of r²SCAN+rVV10's value. RPBE, without dispersion, has the same sign as r²SCAN+rVV10."}], "rate_constants": {"about": "log₁₀ of rates in s⁻¹ over one saddle at one site, by harmonic transition-state theory. Each takes its method's energies, and r²SCAN+rVV10's quantum vibrations of the atoms that the zero-point terms cover, with those under 50 cm⁻¹ raised to that. The spread is that of the methods with dispersion. It isn't the whole error, since tunnelling, other paths, anharmonic motion and the other atoms' entropy are left out. None is given where a barrier is too low for the theory, or from a molecule that the method binds by under 3kT. They haven't been checked against measurements, and aren't rates of growth or etching.", "tables": [{"of": "From the gas over the saddle. It's for a free site and an ideal gas at 1 Torr, and holds while adsorbed molecules mostly desorb again. None is given where they would mostly fill the site.", "rates": [{"celsius": 600, "log10_per_second": {"r²SCAN+rVV10": null, "HSE06-D3(BJ)": 4.5, "rev-vdW-DF2": 4.3, "RPBE": 2.0, "ωB97M-V": 4.6}}]}, {"of": "From the adsorbed complex over the saddle. The molecule can desorb instead, so this doesn't rank gases by how readily they react.", "rates": [{"celsius": 25, "log10_per_second": {"r²SCAN+rVV10": 2.8, "HSE06-D3(BJ)": 2.2, "rev-vdW-DF2": 2.7, "RPBE": 1.9, "ωB97M-V": 2.2}, "spread_in_decades": 0.6}, {"celsius": 250, "log10_per_second": {"r²SCAN+rVV10": 7.2, "HSE06-D3(BJ)": 6.9, "rev-vdW-DF2": 7.1, "RPBE": 6.7, "ωB97M-V": 6.9}, "spread_in_decades": 0.3}, {"celsius": 600, "log10_per_second": {"r²SCAN+rVV10": 9.5, "HSE06-D3(BJ)": 9.3, "rev-vdW-DF2": 9.5, "RPBE": 9.2, "ωB97M-V": 9.3}, "spread_in_decades": 0.2}]}, {"of": "Backwards from the path's end over the saddle.", "rates": [{"celsius": 25, "log10_per_second": {"r²SCAN+rVV10": 11.6, "HSE06-D3(BJ)": 11.4, "rev-vdW-DF2": null, "RPBE": null, "ωB97M-V": 10.8}}, {"celsius": 250, "log10_per_second": {"r²SCAN+rVV10": 12.1, "HSE06-D3(BJ)": 12.0, "rev-vdW-DF2": null, "RPBE": null, "ωB97M-V": 11.6}}, {"celsius": 600, "log10_per_second": {"r²SCAN+rVV10": 12.4, "HSE06-D3(BJ)": 12.3, "rev-vdW-DF2": null, "RPBE": null, "ωB97M-V": 12.1}}]}]}, "notes": ["In the potential, 3 of the 17 paths that were found reached the product with no saddle."], "states": {"about": "All of these are r²SCAN+rVV10's, unless a key names another method. An atom's number is its place in the cell, and a bonded neighbour is any atom within about 1.3 times the sum of the covalent radii, which at a saddle can be a mere contact. Energies count from the surface before the step, with any arriving gas far away. An imaginary wavenumber is from DFT's curvature along a direction that the optimiser's model gave, so its size is a lower limit. Stiff vibrations are the harmonic ones above 1300 cm⁻¹, of the atoms around the reacting bonds alone. A slab's gap and edges are those of the whole thin slab at its k-points, surface states and underside included, so they aren't the material's own. Where a molecule has no bound empty level, its LUMO is a state of its box. The dipole is the whole cell's, and is positive where its positive end is on top.", "in_order": [{"state": "the surface before the step", "is": "a minimum", "bonded_neighbours_Å": {"In103": "O85 2.08, O115 2.10, O88 2.15, O83 2.35, F123 2.19, F129 2.21", "O115": "In98 2.08, In103 2.10, In106 2.11"}, "bader_charges_e": {"In103": 2.02, "O115": -1.23}, "gap_eV": {"r²SCAN+rVV10": 1.55, "HSE06-D3(BJ)": 2.55}, "band_edges_from_the_vacuum_eV": {"r²SCAN+rVV10": {"highest_filled": -7.66, "lowest_empty": -6.11}, "HSE06-D3(BJ)": {"highest_filled": -8.44, "lowest_empty": -5.89}}, "dipole_e_Å": -1.09}, {"state": "the arriving gas", "is": "a molecule of HF", "lengths_Å": {"F130–H131": 0.92}, "stiff_vibrations_per_cm": [4095], "bonded_neighbours_Å": {"F130": "H131 0.92", "H131": "F130 0.92"}, "bader_charges_e": {"F130": -0.72, "H131": 0.72}, "homo_lumo_gap_eV": {"r²SCAN+rVV10": 9.73, "HSE06-D3(BJ)": 10.74}}, {"state": "the adsorbed complex", "is": "a minimum off the path, the lowest that was found with the gas whole, which may lie at another site", "energy_eV": -1.14, "lengths_Å": {"F130–H131": 1.08, "F130–In106": 2.19, "H131–F125": 1.21}, "stiff_vibrations_per_cm": [1707], "bonded_neighbours_Å": {"In106": "O111 2.07, O115 2.09, O80 2.17, O88 2.23, F128 2.16, F130 2.19", "F125": "H131 1.21, In99 2.07", "F130": "H131 1.08, In106 2.19", "H131": "F130 1.08, F125 1.21"}, "bader_charges_e": {"In106": 2.04, "F125": -0.74, "F130": -0.76, "H131": 0.74, "sum over the atoms from the gas": -0.02}, "gap_eV": {"r²SCAN+rVV10": 1.54, "HSE06-D3(BJ)": 2.54}, "dipole_e_Å": -1.04, "other_bonds_since_the_reactants": "In106–F130, In108–F118 and F125–H131 formed, and In104–F128 and In106–F125 parted"}, {"state": "the path's start", "is": "a minimum", "energy_eV": -0.53, "lengths_Å": {"F130–H131": 0.99, "In103–F130": 2.33, "O115–H131": 1.48}}, {"state": "the saddle", "is": "a saddle", "energy_eV": -0.52, "lengths_Å": {"F130–H131": 1.08, "In103–F130": 2.21, "O115–H131": 1.29}, "imaginary_wavenumber_per_cm": 198, "stiff_vibrations_per_cm": [1739], "bonded_neighbours_Å": {"In103": "O85 2.08, O88 2.14, O115 2.29, O83 2.39, F130 2.21, F123 2.22, F129 2.23", "O115": "In98 2.08, In106 2.12, In103 2.29", "F130": "H131 1.08, In103 2.21", "H131": "F130 1.08"}, "bader_charges_e": {"In103": 2.06, "O115": -1.27, "F130": -0.73, "H131": 0.69, "sum over the atoms from the gas": -0.04}, "gap_eV": {"r²SCAN+rVV10": 1.56, "HSE06-D3(BJ)": 2.55}, "dipole_e_Å": -1.22}, {"state": "the path's end", "is": "a minimum", "energy_eV": -0.65, "lengths_Å": {"F130–H131": 1.51, "In103–F130": 2.02, "O115–H131": 1.01}, "stiff_vibrations_per_cm": [2912], "bonded_neighbours_Å": {"In103": "F130 2.02, F123 2.25, F129 2.27, O85 2.07, O88 2.14, O83 2.41, O115 2.55", "O115": "H131 1.01, In98 2.08, In106 2.12, In103 2.55", "F130": "In103 2.02", "H131": "O115 1.01"}, "bader_charges_e": {"In103": 2.05, "O115": -1.3, "F130": -0.73, "H131": 0.67, "sum over the atoms from the gas": -0.06}, "gap_eV": {"r²SCAN+rVV10": 1.56, "HSE06-D3(BJ)": 2.56}, "dipole_e_Å": -1.29, "other_bonds_since_the_reactants": "In103–O115 parted"}]}, "structures": {"about": "Positions in Å of the reacting groups and the atoms that hold them, with the vacuum along +z. The minima and saddles are r²SCAN+rVV10's. The slab is periodic in its plane, so two bonded atoms may be printed a cell apart.", "the path's start": "O83 12.76 0.94 11.93; O85 10.88 -1.62 12.07; O88 9.13 0.83 12.19; In98 12.77 2.97 12.67; In103 10.89 0.13 13.20; In106 9.11 2.90 13.05; O115 11.05 2.29 13.64; F123 9.40 -1.17 14.19; F129 12.76 -0.82 13.94; F130 11.04 0.76 15.44; H131 11.08 1.64 14.97", "the saddle": "O83 12.74 0.94 11.95; O85 10.87 -1.63 12.07; O88 9.14 0.83 12.20; In98 12.78 2.98 12.67; In103 10.89 0.11 13.21; In106 9.09 2.91 13.05; O115 11.05 2.36 13.64; F123 9.36 -1.18 14.18; F129 12.77 -0.86 13.92; F130 11.06 0.79 15.30; H131 11.10 1.73 14.76", "the path's end": "O83 12.71 0.95 12.00; O85 10.85 -1.66 12.09; O88 9.18 0.86 12.23; In98 12.82 2.99 12.66; In103 10.87 0.05 13.27; In106 9.06 2.93 13.05; O115 11.05 2.55 13.67; F123 9.22 -1.21 14.16; F129 12.81 -0.95 13.90; F130 11.07 0.70 15.17; H131 11.13 2.06 14.55"}, "notes_on_the_results": {"doubts": ["The ending has many forms. This is the lowest that a search found in this cell, and an adsorbate may bring about a lower one. The slab's highest filled level lies in its lower half, about 0.3 eV inside the upper half's gap.", "The path's start lies 0.61 eV above the adsorbed complex. No path up to it was converged, so a higher saddle may lie there.", "By the adsorbed complex, In108–F118 formed too. The search didn't ask for that, and the energies include it."]}, "run_times": ["search for the step's paths with the learned potential PET-MAD and D3(BJ) (131 atoms): 1,031 s on 16 vCPUs (AMD EPYC).", "starts for a second search with the learned potential PET-MAD and D3(BJ) (131 atoms): 464 s on 8 vCPUs (AMD EPYC).", "searches for saddles and their ends with a learned potential, and not DFT (131 atoms): 24 s on one shared H100.", "single points on a second search's paths with the learned potential PET-MAD and D3(BJ) (131 atoms): 248 s on 4 vCPUs (AMD EPYC).", "r²SCAN+rVV10 relaxation, with the learned potential PET-MAD choosing the steps, 5 runs (129 to 131 atoms): 50 to 282 s each on 16 vCPUs (AMD EPYC, AMD EPYC 9755, Intel Xeon, Intel Xeon 6975P-C).", "r²SCAN+rVV10 single point, with a search for lower electronic states, 8 runs (129 to 131 atoms): 76 to 161 s each on 16 vCPUs (AMD EPYC, AMD EPYC 9755, Intel Xeon).", "r²SCAN+rVV10 relaxation of a molecule in the DFT code, with the learned potential PET-MAD choosing the steps (2 atoms): 11 s on 8 vCPUs (AMD EPYC).", "r²SCAN+rVV10 single point of a molecule in the DFT code, with a search for lower electronic states (2 atoms): 17 s on 8 vCPUs (AMD EPYC).", "r²SCAN+rVV10 search for saddles and their ends in the DFT code, with the learned potential PET-MAD choosing the steps (131 atoms): 2,139 s on 16 vCPUs (Intel Xeon).", "rev-vdW-DF2 single point, with a search for lower electronic states, 2 runs (129 to 131 atoms): 133 to 177 s each on 16 vCPUs (AMD EPYC 9755, Intel Xeon).", "RPBE single point, with a search for lower electronic states, 2 runs (129 to 131 atoms): 36 to 94 s each on 16 vCPUs (AMD EPYC, AMD EPYC 9755).", "HSE06-D3(BJ) single point, with a search for lower electronic states (131 atoms): 17 s on one H100.", "ωB97M-V single point, with a search for lower electronic states (131 atoms): 37 s on one H100.", "rev-vdW-DF2 single point of a molecule in the DFT code, with a search for lower electronic states (2 atoms): 9 s on 8 vCPUs (AMD EPYC).", "RPBE single point of a molecule in the DFT code, with a search for lower electronic states (2 atoms): 6 s on 8 vCPUs (AMD EPYC).", "HSE06-D3(BJ) single point of a molecule in the DFT code, with a search for lower electronic states (2 atoms): 12 s on 8 vCPUs (AMD EPYC).", "ωB97M-V single point of a molecule in the DFT code, with a search for lower electronic states (2 atoms): 30 s on 8 vCPUs (AMD EPYC).", "HSE06-D3(BJ) single point, with a search for lower electronic states (129 atoms): 431 s on 16 vCPUs (Intel Xeon).", "ωB97M-V single point, with a search for lower electronic states (129 atoms): 1,370 s on 16 vCPUs (AMD EPYC).", "rev-vdW-DF2 single points on 3 structures in the DFT code, with a search for lower electronic states (131 atoms): 325 s on 16 vCPUs (AMD EPYC 9755).", "RPBE single points on 3 structures in the DFT code, with a search for lower electronic states (131 atoms): 324 s on 16 vCPUs (Intel Xeon).", "HSE06-D3(BJ) single points on 3 structures in the DFT code, with a search for lower electronic states (131 atoms): 58 s on one H100.", "ωB97M-V single points on 3 structures in the DFT code, with a search for lower electronic states (131 atoms): 4,107 s on 16 vCPUs (Intel Xeon).", "r²SCAN+rVV10 force constants by finite differences in the DFT code, 4 runs (129 to 131 atoms): 714 to 2,265 s each on 16 vCPUs (AMD EPYC, Intel Xeon).", "r²SCAN+rVV10 force constants by finite differences in the DFT code (2 atoms): 25 s on 8 vCPUs (AMD EPYC)."]}